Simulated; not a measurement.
{"formula": "Li2Mg2Si4O11", "space_group": "P-1", "property": "lattice thermal conductivity", "of": {"temperature_K": 600}, "method": {"name": "the phonons' Boltzmann equation with three-phonon, four-phonon and isotope scattering, and wave-like tunnelling between branches, on forces from r²SCAN", "program": "The DFT code, phono3py 4.13 and FourPhonon 1.3, with our own scripts for the force constants", "known_error": "In our tests near 300 K, some in PBEsol, crystals that were too anharmonic for this method or had imaginary modes came out at 0.3 to 4 times the measured value."}, "notes": ["The crystal is taken as perfectly ordered, and any mixing of its elements on one kind of site, as in a solid solution, would usually lower the conductivity, and greatly if their masses differ widely.", "An element's sites are numbered in the order in which the structure lists them.", "Wavevectors q are in the reciprocal axes of the conventional cell.", "The remaining notes are on the crystal's structure and ground state.", "The gap in r²SCAN is typically 20 to 30% too narrow, by our tests."], "caution": "Some of these results are doubtful; see the notes after them.", "structure": {"cell": {"a": 6.881, "b": 7.4, "c": 8.646, "alpha": 99.35, "beta": 101.11, "gamma": 104.73}, "sites": [["Li", "2i", 0.1077, 0.2912, 0.1949], ["Li", "2i", 0.3626, 0.749, 0.8452], ["Mg", "2i", 0.1304, 0.8814, 0.6011], ["Mg", "2i", 0.382, 0.1194, 0.3906], ["Si", "2i", 0.0202, 0.7243, 0.2251], ["Si", "2i", 0.2608, 0.1071, 0.9691], ["Si", "2i", 0.2676, 0.4754, 0.5934], ["Si", "2i", 0.4586, 0.7245, 0.2327], ["O", "2i", 0.0838, 0.9108, 0.3697], ["O", "2i", 0.1006, 0.2381, 0.9425], ["O", "2i", 0.1196, 0.4606, 0.7248], ["O", "2i", 0.1747, 0.3051, 0.4345], ["O", "2i", 0.1779, 0.9046, 0.8417], ["O", "2i", 0.2086, 0.6511, 0.181], ["O", "2i", 0.3188, 0.1149, 0.1569], ["O", "2i", 0.3164, 0.6954, 0.581], ["O", "2i", 0.4364, 0.0845, 0.627], ["O", "2i", 0.4757, 0.2408, 0.9342], ["O", "2i", 0.4806, 0.4537, 0.7043]], "relaxed_in": "r²SCAN", "starting_structure": "a calculated one from the Materials Project"}, "values": {"conductivity_W_per_m_K": null}, "ground_state": {"method": "r²SCAN", "program": "dft", "energy_above_hull_meV_per_atom": 13, "magnetic_order": "none"}, "notes_on_the_results": {"notes": ["The conductivity isn't settled, since at 600 K the calculated widths of its phonons are on average 16.7% of their frequencies, counting none as over 100%, and we trust this perturbation theory only up to 8%. Without four-phonon scattering, whose calculated rates are unsure once they are so high, the mean width would be 8.6%. The fitted force constants give no imaginary phonon.", "The solution itself came to 1.72 W/(m K), as a mean over directions. That and the figures below may be far off, and count as no values. In our tests, crystals that were too anharmonic mostly came out at 0.4 to 0.9 times their measured conductivities, but CuI at 4 times. The force constants were fitted to the forces in 142 randomly displaced supercells, with Born charges found by perturbation theory with r²SCAN.", "By direction, the solution came to 1.83 W/(m K) along a, 1.44 along b and 1.97 along c, and its principal values are 1.33, 1.82 and 2.00. The lowest lies 6° from the normal to a and c.", "The heat capacity is 3.35 MJ/(m³ K). In displacements as large as classical thermal motion's, the cubic forces are 19% of the harmonic ones. The strongest bonds set that figure, which says little of a loosely held atom. Over all the modes, most of which carry little heat, the phonons' widths are on average 16.7% of their frequencies, and would be 8.6% without four-phonon scattering. Four-phonon collisions make 34% of the scattering of those that carry the heat.", "Half of the heat is carried by phonons below 66 cm⁻¹, and nine tenths below 707, in a spectrum that reaches 1171 and whose widest gap runs from 800 to 916. Half is carried by free paths of over 5.2 nm, in modes that hold 0.26% of the heat capacity. Half is carried by phonons that are faster than 4.0 km/s, and half by those that live longer than 1.1 ps. These medians follow whichever modes still carry the heat, so more scattering can raise them.", "By frequency, in steps of 200 cm⁻¹ from zero, the shares of the heat are 74, 7, 8, 3, 2 and 6%. By branch, counted from the lowest at each wavevector, the first 6 carry 17, 40, 9, 1, 2 and 1%, and the other 108 together 30%.", "These are the 8 modes with the largest shares of the heat on this mesh of 125 wavevectors, each with its number of equivalent wavevectors, its frequency, speed and lifetime, and their joint share: branch 2 at q = (0, 0, 1/5), ×2, 38 cm⁻¹, 4.9 km/s, 13 ps, 14.9%; branch 1 at q = (0, 0, 1/5), ×2, 33 cm⁻¹, 4.1 km/s, 6.8 ps, 5.3%; branch 2 at q = (0, 1/5, 0), ×2, 38 cm⁻¹, 3.8 km/s, 5.9 ps, 4.9%; branch 2 at q = (1/5, −1/5, 0), ×2, 54 cm⁻¹, 4.6 km/s, 3.4 ps, 4.2%; branch 3 at q = (0, 0, 1/5), ×2, 66 cm⁻¹, 7.6 km/s, 1.2 ps, 3.3%; branch 2 at q = (1/5, 0, 0), ×2, 52 cm⁻¹, 4.9 km/s, 2.1 ps, 2.9%; branch 2 at q = (−1/5, 1/5, 1/5), ×2, 71 cm⁻¹, 4.8 km/s, 2.4 ps, 2.7%; branch 1 at q = (1/5, −1/5, 0), ×2, 50 cm⁻¹, 4.5 km/s, 1.9 ps, 2.4%. The modes nearest Γ also stand for the longer waves that the mesh misses, so their shares, and those of the lowest frequencies, depend on the mesh. The four-phonon rates are sampled at random, so the lifetime and share of a mode that is scattered mostly that way can be far off.", "It would be 21% higher without four-phonon scattering, the same with one isotope of each element, and the same by relaxation times, which treat every collision as resisting the flow. Tunnelling between modes gives 69% of it, or 1.2 W/(m K), which is left out of the shares of the heat above. Our own correction for the longest sound waves, which phono3py's mesh samples poorly, gives 6% of the conductivity. In grains of 100 nm, whose walls scatter every phonon, it is 1.65 W/(m K), or 96% as much. That includes 1.2 W/(m K) of tunnelling, which was calculated again with the walls' scattering added to the modes' widths. Of the heat in those grains, tunnelling aside, half is carried below 71 cm⁻¹ and nine tenths below 785, and the lowest three branches carry 61%. With tunnelling, the conductivity within such a grain is 1.80 W/(m K) along a, 1.39 along b and 1.83 along c. Tunnelling isn't calculated again for the mean values without four-phonon scattering and with one isotope of each element, but is held at 1.2 W/(m K).", "By the fitted force constants, the lowest optical mode at Γ is 89 cm⁻¹, with 77% of its kinetic energy on O (25% on O11 and 15% on O10) and 16% on Si; and the lowest mode of the waves that double the cell, at q = (0, 1/2, 0), is 50 cm⁻¹, moving the atoms mostly along a, with 47% of its kinetic energy on O, 28% on Si and 15% on Li. A mode can be low because its atoms are heavy, so these shares needn't show which atom is held most loosely.", "At 600 K its phonons are strongly damped. Heat then also shifts their frequencies, which is left out, and can change the value by a third or more.", "A separate calculation of its harmonic spectrum, by frozen waves, found no imaginary mode at its own wavevectors."]}, "run_times": {"this_property": ["Drawing of randomly displaced supercells: 10 s on 4 vCPUs (Intel Xeon).", "r²SCAN single point, 146 runs: from 7 s (114 atoms, 4 k-points) to 93 s (190 atoms, 6 k-points) on 16 vCPUs, summing to 56 min.", "r²SCAN DFPT permittivity and Born charges with their ground state (38 atoms, 30 k-points, further k-points of its own for the field's response): 51 s on 16 vCPUs (Intel Xeon).", "phono3py and FourPhonon, phonon Boltzmann transport with three-phonon scattering and randomly sampled four-phonon processes, after a fit of force constants to given forces (38 atoms, 125 three-phonon q-points): 39 min on 32 vCPUs (AMD EPYC).", "Together these used 36 vCPU-hours."]}}